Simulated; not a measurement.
{"formula": "LiIn", "space_group": "Fd-3m", "property": "the elastic constants, and the bulk, shear and Young's moduli", "method": {"name": "small strains, starting from the crystal as relaxed in r²SCAN", "program": "our DFT code", "run_in": "r²SCAN", "as_run": ["Our DFT code strained the relaxed crystal, in r²SCAN."], "in_general": "The cell is strained slightly along each independent direction, its atoms are relaxed, and the elastic constants are read from the stresses, in the ground state's own method and magnetic order. The moduli are Hill's means for a dense polycrystal at 0 K. They say how a perfect crystal gives at first, and nothing of when it yields or breaks. Our DFT code, VASP or ABINIT gives the forces and stresses, and our own scripts fit the constants to them. Outside our DFT code they also relax the atoms, and they correct VASP's stress for its cutoff."}, "notes": ["Our DFT code strained the relaxed crystal, in r²SCAN."], "caution": "Some of these results are doubtful; see the notes after them.", "values": {"bulk_modulus_in_GPa": 40, "shear_modulus_in_GPa": 20, "Young's_modulus_in_GPa": 51}, "structure": {"origin_choice": 2, "cell": {"a": 6.827}, "sites": [["Li", "8a", 0.125, 0.125, 0.125], ["In", "8b", 0.375, 0.375, 0.375]], "relaxed_in": "r²SCAN", "starting_structure": "a measured one from the Crystallography Open Database"}, "notes_on_the_results": {"notes": ["Elastic constants in GPa (atoms relaxed under strains of about 2%): C₁₁ = 49.3, C₁₂ = 34.6, C₄₄ = 37.5.", "A polycrystal, by Hill's mean: bulk modulus 39.5 GPa, shear modulus 19.8 GPa, Young's modulus 50.9 GPa, Poisson's ratio 0.29. The crystal is so anisotropic that the mean is only a rough guide, since Reuss's and Voigt's bounds put the shear modulus between 14.2 and 25.4 GPa."]}, "run_times": {"this_calculation": ["Our DFT code, r²SCAN relaxation in a fixed cell for the elastic constants, 2 runs (4 atoms, 15×15×15 k-mesh, 3 steps): 26 to 38 s each on 16 vCPUs (Intel Xeon)."]}}